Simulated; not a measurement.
{"formula": "FrK2Br3", "space_group": "P-3m1", "property": "electric field gradients and quadrupole couplings", "method": {"name": "r²SCAN+rVV10", "program": "dft", "known_error": "In our tests on 74 crystals, 83 quadrupole couplings of various elements lay typically 10% from the measured ones, and within 25% four times in five, though small ones can be far off."}, "notes": ["The gradients are for atoms at rest. Vzz is the tensor's principal value of largest size. A coupling is the size of eQVzz/h, for the isotope's tabulated quadrupole moment Q (Stone, IAEA, INDC(NDS)-0833, 2021). A site's number counts its element's sites in the structure's order.", "We haven't compared a gradient at Fr with measurement, so the known error doesn't cover it.", "The values leave out spin–orbit coupling.", "The remaining notes are on the crystal's structure and ground state.", "Rough estimates, from structures that learned potentials relaxed, put some other structures of this formula higher, and DFT didn't calculate them.", "Nearly all the compounds of Fr from which the hull is built are copies of like elements' compounds, so a missing competing phase is likelier than usual.", "The gap of a halide in r²SCAN+rVV10 is typically 25 to 35% too narrow, by our tests.", "With spin–orbit coupling a gap in r²SCAN+rVV10 is usually too narrow, so it needn't be nearer the real one than the gap without."], "values": {"sites": {"Fr": {"Vzz_1e21_V_per_m2": -18.0, "asymmetry": 0.0}, "K": {"Vzz_1e21_V_per_m2": 0.41, "asymmetry": 0.0, "isotope": "39K", "quadrupole_coupling_size_MHz": 0.6, "highest_NQR_line_MHz": 0.3}, "Br1": {"Vzz_1e21_V_per_m2": -1.4, "asymmetry": 0.0, "Vzz_axis": "along c", "isotope": "79Br", "quadrupole_coupling_size_MHz": 10.4, "highest_NQR_line_MHz": 5.22}, "Br2": {"Vzz_1e21_V_per_m2": 0.63, "asymmetry": 0.0, "Vzz_axis": "along c", "isotope": "79Br", "quadrupole_coupling_size_MHz": 4.69, "highest_NQR_line_MHz": 2.35}}}, "structure": {"cell": {"a": 4.764, "c": 12.02}, "sites": [["Fr", "1a", 0, 0, 0], ["K", "2d", "1/3", "2/3", 0.3485], ["Br", "1b", 0, 0, 0.5], ["Br", "2d", "1/3", "2/3", 0.8023]], "relaxed_in": "r²SCAN+rVV10", "starting_structure": "a guess, made by putting other elements into another crystal's structure, with its cell estimated from like compounds, by learned potentials and a fit to DFT's volumes"}, "ground_state": {"method": "r²SCAN+rVV10", "program": "dft", "energy_above_hull_meV_per_atom": 29, "magnetic_order": "none"}, "notes_on_the_results": {"notes": ["By Löwdin's projections, Br1's p orbital along the axis of Vzz holds 1.93 electrons, and the two across it 1.93 each on average; Br2's p orbital along the axis of Vzz holds 1.93 electrons, and the two across it 1.93 each on average. These counts move charge from anions to cations, so they compare only between sites with like neighbours, and to about 0.03 electron. In our tests an imbalance of under 0.2 electron followed the gradient poorly."]}, "run_times": {"this_property": ["r²SCAN+rVV10 single point with electric field gradients (6 atoms, 192 k-points): 20 s on 4 vCPUs (Intel Xeon).", "r²SCAN+rVV10 single point (6 atoms, 192 k-points): 22 s on 4 vCPUs (Intel Xeon).", "Together these used 2.8 vCPU-minutes."]}}